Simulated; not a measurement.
{"formula": "Sc4CoIn3", "space_group": "P4/mmm", "property": "magnetocrystalline anisotropy and orbital moments", "method": {"name": "r²SCAN with spin–orbit coupling, in the projected form, by second variation, summed by tetrahedra", "program": "dft", "known_error": "On 20 ferromagnetic metals in our tests, given their measured structures and orders, it had the measured easy direction for 16 and the anisotropy constant within a factor of two for 10, but another order can reverse its sign. r²SCAN has no unique form for spins that can tilt. On 60 random magnets with small cells, in the DFT code but with smearing, older PAW data and coarser k-meshes, the spin–orbit part in its multicollinear form, which we trust less, differed from the projected form's by a median of 21%, and had the other sign for 6. In the projected form, second variation came within 10% of self-consistent runs for 56 of the 58 of those that had both."}, "notes": ["The anisotropy is for 0 K, and includes the dipolar energy. We haven't tested the orbital moments against measurements.", "An element's sites are numbered as they come in the structure.", "The remaining notes are on the crystal's structure and ground state.", "r²SCAN puts the magnetic metals Cr, Fe and Co too low in energy beside many of their compounds, so one that has been made can seem unstable, most of all where that element is among its competing phases.", "r²SCAN can give a metal moments that are too large, or that the real one lacks, and can choose the wrong order."], "structure": {"cell": {"a": 3.265, "c": 15.555}, "sites": [["Sc", "2g", 0, 0, 0.0964], ["Sc", "2g", 0, 0, 0.3647], ["Co", "1c", 0.5, 0.5, 0], ["In", "1d", 0.5, 0.5, 0.5], ["In", "2h", 0.5, 0.5, 0.231]], "relaxed_in": "r²SCAN", "starting_structure": "a calculated one from the Alexandria database"}, "values": {"anisotropy_constant_MJ_per_m3": -0.038, "anisotropy_energy_meV_per_magnetic_atom": -0.039, "easy_plane_at_right_angles_to": "c", "direction_is_clear_of_the_k_point_error": true, "orbital_moments_μB": {"spins along c": {"Sc1": -0.006, "Sc2": -0.007, "Co": 0.049, "In1": -0.002, "In2": -0.002}, "spins along a": {"Sc1": -0.002, "Sc2": 0.001, "Co": 0.057, "In1": -0.003, "In2": -0.002}}}, "ground_state": {"method": "r²SCAN", "program": "dft", "energy_above_hull_meV_per_atom": 1, "magnetic_order": "ferrimagnetic"}, "notes_on_the_results": {"notes": ["Spin–orbit coupling is added to the collinear state by second variation. In r²SCAN the spin moments within atomic spheres are Sc1 −0.12, Sc2 −0.31, Co 1.59, In1 0.03, In2 0.04 μB. The magnetic atoms are taken to be those of Co.", "The spins lie in the plane at right angles to c. Along c they cost 0.0389 meV per magnetic atom more, so K = −0.0376 MJ/m³, to within about 0.0146 from the k-points and how they are summed.", "In meV per magnetic atom, the energy along a less that along c is made of −0.0241 from spin–orbit coupling in second variation with smearing, +0.0036 from removing the smearing and −0.0184 from the dipolar fields between the atoms (without a sample's shape). Half the change in each element's spin–orbit energy is Sc −0.0052, Co −0.0426, In +0.0323. That splits what two elements cause together equally between them, and would add up to the first part if second order were exact. Here the shares add up to −0.0155, which is far from it, so they are at best a rough guide to which element causes the anisotropy.", "Orbital moments are means over a site's atoms, projected on orthogonalised (Löwdin) atomic orbitals, in second variation, and positive where parallel to the atom's spin.", "The dipolar part is summed over the spin density of the run without spin–orbit coupling. It leaves out each atom's field on itself, taking an atom to be all the points that lie nearest to it. With touching spheres as the atoms, it would be −0.0185 meV per magnetic atom, in place of −0.0184.", "In its projected form, r²SCAN sees the spin density only along the direction that is being tested, so a tilt of the spins away from that direction has no exchange field.", "The finest k-mesh has 2,304 points. The directions' energies are summed on it by tetrahedra, which have no smearing but converge more slowly with the k-mesh. The density, the spin and orbital moments and the elements' shares have a Gaussian smearing of 0.1 eV. The PAW data and the cutoff, of 561 eV, are the defaults of the DFT code."]}, "run_times": {"this_property": ["r²SCAN single point (8 atoms, 288 k-points, spin-polarised): 21 s on 4 vCPUs (Intel Xeon).", "NumPy and SciPy, dipolar sum over the spin density: 4 s on 4 vCPUs (Intel Xeon).", "r²SCAN single point with force-theorem magnetic anisotropy, continued from the converged state (8 atoms, 288 k-points, 2,304-point k-mesh for the non-self-consistent bands, spin-polarised): 2.8 min on 4 vCPUs (Intel Xeon).", "Together these used 13 vCPU-minutes."]}}